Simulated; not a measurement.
{"formula": "K2Na4Ge2O7", "space_group": "P2_1", "property": "orbital make-up of the electronic states", "method": {"name": "r²SCAN, with Löwdin's projections of the states", "program": "our DFT code", "known_error": "In our tests on 61 crystals, our DFT code and VASP agreed within 0.05 eV on a centre and 1 point on a share nine times in ten, but another choice of orbitals often changes a share by 10 to 60% of itself, and typically moves a centre by 0.1 eV, or by 0.3 for an early metal's d and 0.7 for a metal's p."}, "notes": ["Our DFT code projects the states on free atoms' orbitals, made orthogonal by Löwdin's method, and our own script averages over energy, so counts and shares are approximate.", "A shell's centre is the mean energy of the middle 80% of its filled states, over all its element's atoms, and its marks are the means around their 10% and 90% points. Its count includes its share of the bonds, so a formally empty shell has one too.", "What a shell has below the lowest energy that is counted, as in the 2s bands of N, O and F, is left out, so its count can be short.", "Energies are from the valence-band top, and states are counted down to −12 eV, or −17 for K 3p and Ge 4s. A shell may have gaps between its marks, so its centre is a mean and needn't be a level. Weight in a distant band can pull a mark far out, and the centre too.", "The shares of the highest filled and the lowest empty state are means over any states that are degenerate with them. Those within 0.3 eV can differ, since a flatter band nearby can outweigh that state.", "The remaining notes are on the crystal's structure and ground state.", "The gap in r²SCAN is typically 20 to 30% too narrow, by our tests."], "caution": "Some of these results are doubtful; see the notes after them.", "values": {"filled_shells": {"K 3p": {"electrons_per_atom": 6.0, "centre_eV": -11.87, "lower_mark_eV": -12.2, "upper_mark_eV": -11.7}, "Ge 4s": {"electrons_per_atom": 0.6, "centre_eV": -6.02, "lower_mark_eV": -8.6, "upper_mark_eV": -4.8}, "Ge 4p": {"electrons_per_atom": 1.0, "centre_eV": -2.96, "lower_mark_eV": -4.3, "upper_mark_eV": -1.7}, "O 2p": {"electrons_per_atom": 5.2, "centre_eV": -1.28, "lower_mark_eV": -4.0, "upper_mark_eV": -0.2}}, "shares_within_0.3_eV_of_the_valence_band_top_percent": {"O 2p": 97, "the rest": 2}, "shares_within_0.3_eV_of_the_conduction_band_bottom_percent": {"O 2p": 7, "Ge 4s": 5, "the rest": 88}, "shares_of_the_highest_filled_state_percent": {"O 2p": 98, "the rest": 2}, "shares_of_the_lowest_empty_state_percent": {"O 2p": 5, "Ge 4s": 5, "the rest": 91}}, "structure": {"cell": {"a": 5.981, "b": 29.154, "c": 5.982, "beta": 119.65}, "sites": [["K", "2a", 0.0188, 0, 0.2967], ["K", "2a", 0.1107, 0.3045, 0.3561], ["K", "2a", 0.1927, 0.6036, 0.5686], ["K", "2a", 0.4558, 0.3034, 0.0557], ["Na", "2a", 0.1661, 0.4219, 0.1281], ["Na", "2a", 0.1842, 0.1, 0.108], ["Na", "2a", 0.1998, 0.695, 0.9042], ["Na", "2a", 0.2219, 0.2014, 0.7086], ["Na", "2a", 0.2573, 0.9158, 0.7248], ["Na", "2a", 0.342, 0.5197, 0.3295], ["Na", "2a", 0.3617, 0.417, 0.7278], ["Na", "2a", 0.4052, 0.1949, 0.2995], ["Ge", "2a", 0.1864, 0.7546, 0.2968], ["Ge", "2a", 0.2365, 0.8661, 0.2995], ["Ge", "2a", 0.3219, 0.0091, 0.9367], ["Ge", "2a", 0.4513, 0.1104, 0.7669], ["O", "2a", 0.016, 0.9058, 0.2967], ["O", "2a", 0.0274, 0.9801, 0.7806], ["O", "2a", 0.0765, 0.2356, 0.9919], ["O", "2a", 0.1041, 0.8128, 0.3326], ["O", "2a", 0.1961, 0.7276, 0.5638], ["O", "2a", 0.2396, 0.5929, 0.1497], ["O", "2a", 0.2547, 0.8679, 0.0169], ["O", "2a", 0.2647, 0.0582, 0.7239], ["O", "2a", 0.2688, 0.139, 0.4732], ["O", "2a", 0.4177, 0.031, 0.2413], ["O", "2a", 0.446, 0.4733, 0.0712], ["O", "2a", 0.4503, 0.1445, 0.0087], ["O", "2a", 0.4592, 0.3748, 0.4302], ["O", "2a", 0.4749, 0.7495, 0.2927]], "relaxed_in": "r²SCAN", "starting_structure": "a calculated one from the Materials Project"}, "ground_state": {"method": "r²SCAN", "program": "our DFT code", "energy_above_hull_meV_per_atom": 2, "magnetic_order": "none"}, "notes_on_the_results": {"notes": ["The highest energy at which K 3p holds most of the states is −11.67 eV, and the next band begins 4.75 eV above that.", "The rest of the states lies in shells that aren't named, such as most elements' outer s, or in no orbital, as between the atoms. At the conduction-band bottom it is so large that the named shells are a poor description. Most metals' empty p shells aren't projected on, so their neighbours' counts and shares take in part of that weight."]}, "run_times": {"this_property": ["Our DFT code, r²SCAN single point with density of states (60 atoms, 75 k-points, 363-point k-mesh for the density of states): 19 min on 16 vCPUs (AMD EPYC)."]}}